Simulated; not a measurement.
{"formula": "Cr2O3F", "space_group": "Imma", "property": "band gap", "method": {"name": "HSE06, without phonons or spin–orbit coupling", "program": "dft", "known_error": "In our tests on 44 magnetic insulators of 3d metals, HSE06 missed the measured gap, mostly an edge of absorption, by 0.7 eV on average, and was usually too wide."}, "notes": ["The least direct gap is taken within one spin.", "HSE06's band edges were sought on its k-mesh, at points where the ground state's bands lie at or near their edges, and where its own levels pointed to a narrower gap. So a place that symmetry doesn't fix is usually taken from those bands, and is only rough.", "HSE06 can hold up moments and open a false gap in a compound that is really a metal, as many with one d electron or a mixed valence are.", "Coordinates of k are in the reciprocal axes of the conventional cell.", "The remaining notes are on the crystal's structure and ground state.", "r²SCAN+U can choose the wrong magnetic order, or give one to a crystal that really has none."], "caution": "The crystal's structure or ground state is in some doubt; see the notes after the results.", "structure": {"cell": {"a": 5.876, "b": 6.25, "c": 6.543}, "sites": [["Cr", "4c", 0.25, 0.25, 0.25], ["Cr", "4e", 0, 0.25, 0.7174], ["O", "4e", 0, 0.25, 0.4381], ["O", "8g", 0.25, 0.5555, 0.25], ["F", "4e", 0, 0.25, 0.05]], "relaxed_in": "r²SCAN+U (U = 1 eV on Cr)", "starting_structure": "a calculated one from the Alexandria database"}, "values": {"band_gap_eV": 0.1, "gap_type": "indirect", "valence_top_at": "zone-boundary point k = (0, 0, 1)", "conduction_bottom_at": "near k = (0, 0.4, 0)", "least_direct_gap_eV": 0.14, "least_direct_gap_at": "zone-boundary point k = (0, 0, 1)", "sizes_of_the_largest_moments_within_atomic_spheres_μB": {"Cr": 2.35, "O": 0.17}}, "ground_state": {"method": "r²SCAN+U", "program": "dft", "energy_above_hull_meV_per_atom": 29, "band_gap_eV": 0.0, "magnetic_order": "ferromagnetic"}, "notes_on_the_results": {"notes": ["Both edges belong to the majority spin.", "The remaining notes are on the crystal's structure and ground state.", "The crystal comes out as a metal with its U, which suits insulators: a U favours moments, and an order of charges or orbitals that would open a gap can be missed."]}, "run_times": {"this_property": ["HSE06 single point with band energies, 3 runs (12 atoms, 5×5×5 k-mesh, spin-polarised): from 53 s to 1.9 min (both of those: bands at 15 k-points) on 16 vCPUs, summing to 3.9 min.", "PBEsol+U single point, 6 runs (12 atoms, 3×3×3 k-mesh, spin-polarised): 7 to 13 s each on 4 vCPUs (Intel Xeon), summing to 62 s.", "PBEsol+U search for the lowest filling of the orbitals (12 atoms, 3×3×3 k-mesh, spin-polarised, light settings): 20 s on 4 vCPUs (Intel Xeon).", "Together these used 68 vCPU-minutes."]}}